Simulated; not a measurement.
{"material": "amorphous Zr₀.₉Ti₀.₁O₂ on Ge₇Sn", "family": "amorphous insulators on silicon, germanium and other cubic channels", "design": {"channel": "Ge7Sn", "host": "Zr", "guest": "Ti", "share": 0.1, "nitrogen": 0}, "what": "one cell of amorphous Zr₀.₉Ti₀.₁O₂", "formula": "Ti3Zr30O66", "method": "Quenched from the melt with the learned potential PET-MAD, which also gave the vibrations, and relaxed with its cell in r²SCAN (our DFT code). The gap with vibrations is from one snapshot, so its difference from the gap at rest is noisy. A gap is at Γ. It passes over one filled level for every 20 anions, and up to as many empty ones that are spread over fewer than ten atoms. The optical permittivity is from r²SCAN in VASP.", "check_against_measurements": {"summary": "This method failed its check, against internal photoemission from one group on 12 channels and photoemission from seven groups on silicon. Between channels, a change in the insulator's conduction edge over the channel's valence edge was 0.68 eV off (root mean square), where 0.5 was allowed and predicting no change gives 0.70. A change of insulator was 0.69 eV off for electrons, against 0.64, and 0.87 for holes, against 0.92. Without silica, both were about twice as far off as predicting no change. Against internal photoemission, the conduction edges of insulators other than silica lay 0.5 eV too low on silicon, on average, and 0.5 eV too high on germanium. Barriers for holes were 0.7 eV too high on average, and Al₂O₃'s and HfO₂'s on silicon 0.9 to 2.3 eV too high. Nine of the alloy channels weren't compared, SiGe among them. The channel's gap, which the barrier for electrons subtracts, is unchecked, as are the density, the permittivity and the bonds.", "properties": {}}, "caveats": ["By our own rule, a cell is partly crystallised if its cations' strongest Bragg peak is over half a perfect crystal's. Glassy ones have 0.15 to 0.4 of it, and some lie between.", "The hybrid's gaps of these glasses can miss those of real films by about 2 eV either way. Silica's is 9.9 eV against a measured 8.9 (Afanas'ev and Stesmans, 2000)."], "quench_ps": 14.1, "partly_crystallised": false, "density_g_cm3": 5.307, "optical_permittivity_zz": 4.679, "gap_ev": {"r2scan": 4.019, "hse06": 5.262, "dielectric_dependent_pbe0": 5.67, "dielectric_dependent_pbe0_with_vibrations": 5.417}, "cations": {"Ti": {"anions_around": 5.333, "median_bond_angstrom": 1.934}, "Zr": {"anions_around": 6.667, "median_bond_angstrom": 2.138}}, "largest_force_left_ev_angstrom": 0.038, "structure_from_learned_potential": {"lattice_angstrom": [[10.732, 0.0, 0.0], [0.0, 10.732, 0.0], [0.0, 0.0, 10.732]], "sites_fractional": [["O", 0.5635, 0.1105, 0.3591], ["O", 0.0331, 0.605, 0.3355], ["O", 0.4068, 0.0861, 0.9721], ["Ti", 0.5321, 0.5157, 0.1557], ["Zr", 0.6423, 0.4628, 0.4805], ["O", 0.7487, 0.8758, 0.4227], ["Zr", 0.5879, 0.8154, 0.5327], ["Zr", 0.3372, 0.8233, 0.3089], ["O", 0.4027, 0.5925, 0.7738], ["O", 0.948, 0.3851, 0.7165], ["Zr", 0.2223, 0.0325, 0.0439], ["O", 0.7932, 0.5818, 0.4728], ["O", 0.5713, 0.9758, 0.6206], ["Zr", 0.0444, 0.3344, 0.885], ["O", 0.0401, 0.864, 0.3935], ["O", 0.9149, 0.8027, 0.5996], ["O", 0.5223, 0.8256, 0.3525], ["Zr", 0.0715, 0.4041, 0.5725], ["O", 0.2468, 0.6708, 0.9454], ["O", 0.72, 0.4579, 0.6615], ["Zr", 0.8496, 0.6261, 0.673], ["Zr", 0.0951, 0.7586, 0.553], ["O", 0.8403, 0.1279, 0.351], ["O", 0.1304, 0.1593, 0.8923], ["O", 0.4891, 0.865, 0.8743], ["O", 0.702, 0.5942, 0.8664], ["O", 0.1186, 0.1435, 0.1513], ["O", 0.697, 0.4709, 0.0984], ["Zr", 0.5372, 0.0584, 0.8336], ["O", 0.3848, 0.1239, 0.6919], ["Zr", 0.5242, 0.1376, 0.5464], ["O", 0.5405, 0.6241, 0.4986], ["Zr", 0.7882, 0.2645, 0.7018], ["O", 0.9581, 0.4139, 0.2018], ["Ti", 0.8878, 0.5066, 0.3382], ["Zr", 0.3488, 0.3313, 0.313], ["Zr", 0.3237, 0.3092, 0.6876], ["O", 0.2616, 0.6973, 0.4649], ["O", 0.0647, 0.1145, 0.407], ["Zr", 0.1437, 0.5211, 0.1929], ["O", 0.8288, 0.6576, 0.2234], ["O", 0.6912, 0.7405, 0.6772], ["Zr", 0.5085, 0.0943, 0.1373], ["Zr", 0.6565, 0.7824, 0.8607], ["Zr", 0.0028, 0.2283, 0.2604], ["Zr", 0.3095, 0.4893, 0.9424], ["O", 0.6911, 0.3368, 0.8627], ["O", 0.6398, 0.9523, 0.1409], ["O", 0.0224, 0.5865, 0.5938], ["O", 0.339, 0.4826, 0.1588], ["O", 0.352, 0.953, 0.1696], ["O", 0.6457, 0.1283, 0.9844], ["O", 0.102, 0.882, 0.0871], ["O", 0.7117, 0.9586, 0.8514], ["O", 0.3682, 0.2084, 0.1883], ["O", 0.8692, 0.9034, 0.1915], ["Zr", 0.9071, 0.9798, 0.4776], ["Zr", 0.2073, 0.0847, 0.5146], ["O", 0.2115, 0.9192, 0.8789], ["O", 0.5054, 0.4372, 0.3296], ["Zr", 0.012, 0.7788, 0.2245], ["O", 0.1662, 0.3642, 0.307], ["O", 0.8932, 0.1917, 0.8485], ["O", 0.3544, 0.2222, 0.4782], ["O", 0.4945, 0.5209, 0.9838], ["O", 0.3057, 0.9531, 0.4354], ["O", 0.4166, 0.7843, 0.6347], ["O", 0.7437, 0.3936, 0.3313], ["O", 0.8975, 0.4184, 0.9695], ["O", 0.4155, 0.3464, 0.8491], ["O", 0.1483, 0.4219, 0.0244], ["O", 0.929, 0.6677, 0.8452], ["O", 0.6164, 0.1832, 0.7157], ["O", 0.5642, 0.6701, 0.1848], ["O", 0.2107, 0.7082, 0.2228], ["O", 0.9555, 0.3669, 0.4385], ["O", 0.8711, 0.1629, 0.1052], ["Zr", 0.8323, 0.592, 0.0229], ["Zr", 0.5696, 0.4624, 0.8024], ["O", 0.1627, 0.7436, 0.7275], ["O", 0.192, 0.4176, 0.7904], ["O", 0.8825, 0.0996, 0.6272], ["O", 0.0179, 0.6484, 0.0711], ["Zr", 0.7538, 0.2955, 0.0331], ["O", 0.6718, 0.2629, 0.5099], ["Zr", 0.3758, 0.5974, 0.578], ["Zr", 0.0757, 0.7713, 0.9228], ["Zr", 0.803, 0.9931, 0.0281], ["Ti", 0.6998, 0.2191, 0.3364], ["O", 0.2573, 0.4464, 0.5504], ["O", 0.0972, 0.9676, 0.6185], ["O", 0.6294, 0.246, 0.1777], ["O", 0.4843, 0.4137, 0.6213], ["Zr", 0.6972, 0.8066, 0.2438], ["O", 0.7584, 0.7792, 0.0193], ["O", 0.9526, 0.9336, 0.8982], ["Zr", 0.3319, 0.7816, 0.8052], ["Zr", 0.0191, 0.0558, 0.7771], ["O", 0.146, 0.2299, 0.6367]]}, "structure_after_r2scan": {"lattice_angstrom": [[10.793, -0.133, 0.046], [-0.133, 10.633, 0.081], [0.046, 0.081, 10.734]], "sites_fractional": [["O", 0.5627, 0.1068, 0.366], ["O", 0.034, 0.6076, 0.3358], ["O", 0.4089, 0.0865, 0.9733], ["Ti", 0.5321, 0.5172, 0.1516], ["Zr", 0.6424, 0.4626, 0.4796], ["O", 0.7501, 0.8757, 0.421], ["Zr", 0.5893, 0.8199, 0.5315], ["Zr", 0.3384, 0.8219, 0.3091], ["O", 0.4018, 0.5913, 0.7705], ["O", 0.9492, 0.3792, 0.7222], ["Zr", 0.2236, 0.0355, 0.0419], ["O", 0.794, 0.5831, 0.4721], ["O", 0.5694, 0.9796, 0.6216], ["Zr", 0.0429, 0.3333, 0.8922], ["O", 0.0378, 0.8643, 0.3908], ["O", 0.9147, 0.8004, 0.5966], ["O", 0.5222, 0.8267, 0.3522], ["Zr", 0.0698, 0.4037, 0.5765], ["O", 0.2457, 0.6702, 0.9412], ["O", 0.7209, 0.4557, 0.6598], ["Zr", 0.8457, 0.6295, 0.6751], ["Zr", 0.0966, 0.757, 0.549], ["O", 0.8404, 0.1263, 0.3523], ["O", 0.128, 0.1592, 0.8971], ["O", 0.4865, 0.8618, 0.8743], ["O", 0.7083, 0.5932, 0.8592], ["O", 0.1226, 0.1446, 0.1542], ["O", 0.6951, 0.4721, 0.0965], ["Zr", 0.537, 0.0571, 0.8356], ["O", 0.3802, 0.1223, 0.6932], ["Zr", 0.5205, 0.1432, 0.5505], ["O", 0.5443, 0.6247, 0.4998], ["Zr", 0.7882, 0.2625, 0.7041], ["O", 0.959, 0.4149, 0.2042], ["Ti", 0.8871, 0.5076, 0.3395], ["Zr", 0.3482, 0.3325, 0.3101], ["Zr", 0.3195, 0.3065, 0.692], ["O", 0.2614, 0.6914, 0.4637], ["O", 0.0626, 0.1167, 0.4095], ["Zr", 0.1433, 0.5234, 0.1919], ["O", 0.8307, 0.6571, 0.2227], ["O", 0.6904, 0.7456, 0.6771], ["Zr", 0.5097, 0.0907, 0.1383], ["Zr", 0.6522, 0.7794, 0.862], ["Zr", 0.004, 0.2277, 0.2592], ["Zr", 0.3112, 0.4901, 0.9412], ["O", 0.693, 0.3386, 0.8649], ["O", 0.6444, 0.9541, 0.1425], ["O", 0.0198, 0.5855, 0.5966], ["O", 0.3414, 0.4835, 0.1552], ["O", 0.3538, 0.9545, 0.1709], ["O", 0.6462, 0.1287, 0.9841], ["O", 0.1061, 0.8841, 0.0851], ["O", 0.7091, 0.9578, 0.8508], ["O", 0.3752, 0.2096, 0.1889], ["O", 0.8722, 0.9031, 0.1837], ["Zr", 0.9091, 0.9787, 0.4806], ["Zr", 0.2058, 0.0845, 0.5128], ["O", 0.2155, 0.9212, 0.8755], ["O", 0.506, 0.4384, 0.3278], ["Zr", 0.0123, 0.7806, 0.223], ["O", 0.167, 0.3658, 0.3059], ["O", 0.8892, 0.1854, 0.8535], ["O", 0.3514, 0.2218, 0.4768], ["O", 0.4971, 0.5286, 0.9784], ["O", 0.2948, 0.9481, 0.435], ["O", 0.4159, 0.7838, 0.6291], ["O", 0.7431, 0.3947, 0.3314], ["O", 0.8975, 0.4197, 0.9716], ["O", 0.4133, 0.3451, 0.8522], ["O", 0.1483, 0.4224, 0.0263], ["O", 0.9311, 0.6704, 0.8452], ["O", 0.6113, 0.1892, 0.7196], ["O", 0.5645, 0.6718, 0.1844], ["O", 0.2128, 0.7084, 0.2201], ["O", 0.9555, 0.3687, 0.4426], ["O", 0.8737, 0.1664, 0.1059], ["Zr", 0.8342, 0.5941, 0.0209], ["Zr", 0.5711, 0.4579, 0.8014], ["O", 0.1621, 0.7463, 0.7236], ["O", 0.1911, 0.4154, 0.7935], ["O", 0.8804, 0.0992, 0.6295], ["O", 0.0189, 0.6502, 0.0702], ["Zr", 0.7533, 0.2951, 0.0353], ["O", 0.6744, 0.2617, 0.5115], ["Zr", 0.3777, 0.5955, 0.5762], ["Zr", 0.0782, 0.7737, 0.9201], ["Zr", 0.8063, 0.9953, 0.0224], ["Ti", 0.7006, 0.2148, 0.3397], ["O", 0.256, 0.4428, 0.5542], ["O", 0.0903, 0.9663, 0.6164], ["O", 0.6327, 0.242, 0.1817], ["O", 0.4838, 0.4088, 0.6208], ["Zr", 0.6995, 0.8066, 0.2426], ["O", 0.754, 0.7772, 0.0188], ["O", 0.9541, 0.9336, 0.8969], ["Zr", 0.3311, 0.7817, 0.7998], ["Zr", 0.0192, 0.06, 0.7732], ["O", 0.1416, 0.2232, 0.642]]}, "run_times": ["r²SCAN and HSE06 on the channel's crystal in our DFT code (8 atoms): 55 s on 16 vCPUs (Intel Xeon).", "melt, quench and vibrations of the glass with PET-MAD, 6 runs (99 atoms): 1,673 to 2,534 s each on 4 vCPUs (AMD EPYC, Intel Xeon).", "r²SCAN relaxation of the glass in our DFT code, 6 runs (99 atoms): 88 to 442 s each on 16 vCPUs (AMD EPYC, Intel Xeon).", "levels of the glass in our DFT code, once with HSE06 and twice with dielectric-dependent PBE0, 6 runs (99 atoms): 208 to 513 s each on 16 vCPUs (AMD EPYC, Intel Xeon).", "melt and quench of the insulator on the channel with PET-MAD, 10 runs (230 atoms): 555 to 1,229 s each on 16 vCPUs (AMD EPYC, Intel Xeon).", "r²SCAN relaxation of the stack in our DFT code, 10 runs (230 atoms): 255 to 760 s each on 16 vCPUs (AMD EPYC, Intel Xeon)."]}